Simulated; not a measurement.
{"property": "capture of carriers at a defect's level", "host": "Hf₀.₅Zr₀.₅O₂ in hafnia's polar orthorhombic form, with Hf and Zr in alternate (001) planes", "formula": "HfZrO4", "space_group": "Pc", "defect": "N on a site of O next to Sc on a site of Hf", "symbol": "N_O–Sc_Hf", "level": "(-1/-2)", "lies_on": "site 2 of O's 4 kinds (2 Hf and 1 Zr at a mean 2.11 Å in the crystal)", "method": "Every value is calculated by DFT, and not measured, in our plane-wave PAW DFT code. Each is under its method's name: the screened hybrid HSE06; DD-r²SCAN, which is r²SCAN with a share of 1/ε∞ = 0.205 of unscreened exact exchange; the middle-range hybrid HISS; or plain r²SCAN, whose gap is too narrow. The cell has 144 sites, on r²SCAN's lattice, with one mean-value k-point and smooth cutoffs centred on 510 eV (HSE06 and HISS) and 540 eV (DD-r²SCAN and r²SCAN). Each charge's start came from a search of many sites, shapes and spins in r²SCAN and HSE06, on an earlier build. HSE06 relaxed those starts. To find two states that a downhill path joins, one charge's structure is then given the other charge and relaxed. Each method relaxed both states at those spins, and followed each along the line through the minima, with closed shells kept unpolarised. Lower electronic states were searched for at both minima's structures, and not at the other points. The points take a looser SCF tolerance than the default, which moved a test's energy by under 0.2 meV. Where the carrier leaves its orbital on the defect, the difference of the two curves is extended as a straight line. Levels have Kumagai and Oba's correction (Phys. Rev. B 89, 195205), and count from that method's own band edges. The ions beyond the cell are added, as a second vibration that a point charge displaces, to the relaxation energies, Huang–Rhys factors, light, barriers and cross-sections. Cross-sections follow Alkauskas, Yan and Van de Walle (Phys. Rev. B 90, 075202), on each method's anharmonic curves. All take HSE06's electron–phonon coupling with the bands within 26 meV of the edge, uncorrected for the cell's charge, and a point charge's Sommerfeld factor at HSE06's harmonic mean mass. That analysis is by our own code. There is no spin–orbit coupling, dispersion term, vibrational entropy or narrowing of the gap by vibrations.", "lab_check": {"result": "This kind missed most of the marks that were set before it was compared with measurements. Only its levels passed. The figures are HSE06's, mostly for Si, Ge and GaN, and no gate oxide or silicon nitride was checked.", "levels": "Passed in HSE06 and DD-r²SCAN, and missed in the other two. 55 of 57 were found, and missed by 0.13 eV on average (10% of the gap), and by up to 0.67. DD-r²SCAN's missed by 0.13, HISS's by 0.18 and r²SCAN's by 0.28. Differences within a host missed by 0.14 eV, which is 90% of their mean size, though those over 0.2 eV had the right sign in 93% of pairs. The only three in oxides (Ga₂O₃ and ZnO) were all about 0.4 eV too shallow (34 to 71% of their depth). HSE06's gaps of GaN and AlN are 8% too narrow, and the other hybrids' 5 to 16% too wide. Oxides' gaps may be further off.", "relaxation_energies": "Missed. 20 were too large by 0.17 eV on average (53% of the measured mean), as an offset and not a factor, and the other hybrids' were larger still. In GaN about 0.07 eV of that comes from how the measured ones are defined. Changes within a host were good to 28%, and those over 0.1 eV had the right sign in 96% of pairs. Ten phonon energies were 37% too low, largely as they leave out the ions beyond the cell.", "light": "Missed. All 16 energies were too low, by 0.45 eV on average (17%; DD-r²SCAN's missed by 12% and HISS's by 11%) and by up to 1.3 in ZnO, though changes over 0.2 eV within a host all had the right sign. Ten widths in GaN were within 11% on average, but their order was unreliable.", "cross_sections": "Missed badly. 30 of 44 got a value. The 16 that release under three times their relaxation energy were off by a median factor of 10, and by up to 10⁵. The other 14 were off by a median factor of about 6,000, and by up to 10¹⁰ or more, nearly all too low, as were all 7 at attractive centres.", "barriers": "Missed. The cross-sections' own had a value for only 11, which missed by 0.02 eV on average, or as much as their size. Of the 16 classical barriers on the curves, 8 were under 0.1 eV, and the rest were 0.12 to 2.3 eV. So a high barrier or a small cross-section here doesn't show that the real capture is slow."}, "known_error": "A random sample, of 69 levels of 25 defects, was repeated in HSE06 in a cell about twice as large, at one k-point. In gaps over 2 eV the levels moved by 0.3% of the gap on average, the relaxation energies by 1.5% of their mean and the barriers by 5% of theirs. In narrower gaps those were 1.3%, 7% and 27%, the last mostly in a few cases. Cross-sections typically moved under twofold, but at worst by over 10⁵ (in Ge). By the later, fuller set of those repeats, about one in nine distances between the minima, and one in seven Huang–Rhys factors, moved by 10% or more. Searching 26 crossings in all coordinates changed their barriers by about 20% of their mean, and lowered 5 by over 0.1 eV. In a small cell, VASP's HSE06 repeated 172 sums of the two relaxation energies to 0.3% of their mean in the wider gaps, and to 0.5% in the narrower. In one more it ended in another electronic state, and was 55% higher. A barrier that rests on an extended curve is rough. Searching 61 defects again, with three times the random moves, found a lower state at 7 of their 183 stable charges (4%).", "definitions": "Q is the mass-weighted distance along the straight line from the higher charge's minimum (x = 0) to the lower's (x = 1). A charge's relaxation energy is its energy at the other's structure above its own minimum. Its phonon energy is from the cell's curvature along Q about that minimum, and its Huang–Rhys factor counts the phonons in its relaxation. A barrier on the curves is the least classical energy at which the two states meet, with the carrier at its band's edge. Tunnelling or a crossing off the line can make a real activation energy far lower, and a repulsive centre's field adds to it. Marcus's is (released − λ)²/4λ, for the mean relaxation energy λ, where the two are within twofold. A capture is inverted if it releases more than the final charge's relaxation energy. Light's energies are vertical ones, between the level and that band's edge. They're given where they lie in the gap and both charges keep the carrier on the defect, and don't show that it glows. A width is at half height, for a Gaussian. It takes one vibration along the line for all those in the cell, and so is narrower than they would give wherever soft and stiff ones both take part. A cross-section is for direct capture by many phonons alone, into one final structure, and is the coefficient over √(3kT/m), with the density-of-states mass. It leaves out capture through excited or hydrogen-like states, other vibrations, Auger capture and light, so a real one can be far larger. The carrier is taken to be in its band, though many oxides trap holes by themselves. A host's atom between the sites, with an empty site beside it, has sometimes just swung aside by about 1 Å, with its bonds whole. A small v is a vacancy.", "notes_with_values_in_HSE06_unless_they_name_another_method": ["In this host HSE06 traps a hole with no defect, about 0.35 eV from its band's edge. So a defect binds one only by as much as its level is deeper than that.", "Some of these results are doubtful; see the notes after them."], "band_gap_eV": {"HSE06": 5.62, "DD-r²SCAN": 6.33, "HISS": 6.49, "r²SCAN": 4.47}, "level_above_valence_band_eV": {"HSE06": 2.49, "DD-r²SCAN": 2.96, "HISS": 3.21, "r²SCAN": 1.76}, "distance_between_the_minima_u½Å": {"HSE06": 2.91, "DD-r²SCAN": 2.93, "HISS": 2.99, "r²SCAN": 2.72}, "longest_move_of_an_atom_Å": {"HSE06": 0.15, "DD-r²SCAN": 0.15, "HISS": 0.15, "r²SCAN": 0.14}, "part_of_each_relaxation_energy_from_ions_beyond_the_cell_eV": 0.29, "states": [{"charge": -1, "net_spin_μB": 1, "structure_in_HSE06": "One Sc lies on a 7-fold site of Hf, with 6 O at 2.07 to 2.32 Å and 1 N at 2.18 Å. One N lies on a 3-fold site of O, with 1 Hf at 2.09 Å, 1 Zr at 2.17 Å, 1 Sc at 2.18 Å and 2 O at 2.62 to 2.70 Å. Those two atoms are 2.18 Å apart.", "relaxation_energy_eV": {"HSE06": 1.26, "DD-r²SCAN": 1.31, "HISS": 1.4, "r²SCAN": 1.12}, "phonon_energy_meV": {"HSE06": 31, "DD-r²SCAN": 32, "HISS": 32, "r²SCAN": 31}, "Huang_Rhys_factor": {"HSE06": 35.0, "DD-r²SCAN": 36.0, "HISS": 38.0, "r²SCAN": 31.0}}, {"charge": -2, "net_spin_μB": 0, "structure_in_HSE06": "One Sc lies on a 7-fold site of Hf, with 6 O at 2.08 to 2.38 Å and 1 N at 2.10 Å. One N lies on a 3-fold site of O, with 1 Hf at 2.00 Å, 2 Zr at 2.00 to 2.95 Å and 1 Sc at 2.10 Å. Those two atoms are 2.10 Å apart.", "relaxation_energy_eV": {"HSE06": 1.25, "DD-r²SCAN": 1.28, "HISS": 1.35, "r²SCAN": 1.15}, "phonon_energy_meV": {"HSE06": 32, "DD-r²SCAN": 32, "HISS": 33, "r²SCAN": 32}, "Huang_Rhys_factor": {"HSE06": 33.0, "DD-r²SCAN": 34.0, "HISS": 36.0, "r²SCAN": 30.0}}], "electron_capture": {"reaction": "N_O–Sc_Hf(-1) + e⁻ → N_O–Sc_Hf(-2)", "centre": "repulsive", "energy_released_eV": {"HSE06": 3.13, "DD-r²SCAN": 3.37, "HISS": 3.28, "r²SCAN": 2.7}, "Marcus's_barrier_eV": {"HSE06": 0.7, "DD-r²SCAN": 0.83, "HISS": 0.66, "r²SCAN": 0.54}, "emitted_light_eV": {"HSE06": 1.88, "DD-r²SCAN": 2.09, "HISS": 1.94, "r²SCAN": 1.55}, "its_width_at_0_K_eV": {"HSE06": 0.53, "DD-r²SCAN": 0.54, "HISS": 0.55, "r²SCAN": 0.52}, "absorbed_light_that_frees_the_carrier_eV": {"HSE06": 4.39, "DD-r²SCAN": 4.69, "HISS": 4.68, "r²SCAN": 3.83}, "direct_multiphonon_cross_section_at_300_K_cm²": {"HSE06": 1.2e-24, "DD-r²SCAN": "under 1e-24", "HISS": 1e-24, "r²SCAN": 1.5e-22}, "in_HSE06": {"coupling_eV_per_u½Å": 0.015, "coupling_taken_at": "N_O–Sc_Hf(-2)", "Sommerfeld_factor_at_300_K": 0.015, "coefficient_at_300_K_cm³_per_s": 1.1e-17, "cross_section_cm²": {"150 K": "under 1e-24", "450 K": 4.2e-23}}}, "hole_capture": {"reaction": "N_O–Sc_Hf(-2) + h⁺ → N_O–Sc_Hf(-1)", "centre": "attractive", "energy_released_eV": {"HSE06": 2.49, "DD-r²SCAN": 2.96, "HISS": 3.21, "r²SCAN": 1.76}, "barrier_rests_on_an_extended_curve_in": "HSE06, DD-r²SCAN and r²SCAN", "Marcus's_barrier_eV": {"HSE06": 0.3, "DD-r²SCAN": 0.53, "HISS": 0.62, "r²SCAN": 0.09}, "emitted_light_eV": {"HSE06": 1.23, "DD-r²SCAN": 1.64, "HISS": 1.81, "r²SCAN": 0.64}, "its_width_at_0_K_eV": {"HSE06": 0.54, "DD-r²SCAN": 0.55, "HISS": 0.57, "r²SCAN": 0.51}, "absorbed_light_that_frees_the_carrier_eV": {"HSE06": 3.74, "DD-r²SCAN": 4.24, "HISS": 4.56, "r²SCAN": 2.91}, "doubts_on_the_cross_section": "An attractive centre often captures much faster through its hydrogen-like states. A value over 1.7e-14 cm² passes what s-wave scattering allows at 300 K, so it only shows that the capture is very fast.", "direct_multiphonon_cross_section_at_300_K_cm²": {"HSE06": 1.7e-16, "DD-r²SCAN": 9.2e-19, "HISS": 2.2e-19, "r²SCAN": 4e-14}, "its_range_among_the_hybrids_in_decades": 2.9, "in_HSE06": {"coupling_eV_per_u½Å": 0.034, "coupling_taken_at": "N_O–Sc_Hf(-1)", "Sommerfeld_factor_at_300_K": 18.0, "coefficient_at_300_K_cm³_per_s": 1.3e-09, "cross_section_cm²": {"150 K": 6.3e-17, "450 K": 5.2e-16}, "its_activation_energy_near_300_K_eV": 0.06}}, "agreement_between_methods": {"the_level_lies": {"in the gap's lower half": "HSE06, DD-r²SCAN, HISS and r²SCAN"}, "the_lower_barrier_on_the_curves_is": {"the hole's": "HSE06, DD-r²SCAN, HISS and r²SCAN"}, "the_electron's_capture_is": {"inverted": "HSE06, DD-r²SCAN, HISS and r²SCAN"}, "the_hole's_capture_is": {"inverted": "HSE06, DD-r²SCAN, HISS and r²SCAN"}, "range_of_λ_among_the_hybrids_as_percent_of_its_mean": 9}, "atoms_in_HSE06": {"orbital_that_takes_the_carrier": "By Löwdin's projections at x = 0.5 and one k-point, which can make like atoms differ, it has 63% on N1 (mostly p), 6% on Hf1 (mostly d) and 6% on Zr1 (mostly d), and 1% on the half of the atoms that is furthest from the defect.", "bonds_and_near_distances_that_change_most_Å_from_-1_to_-2": ["Zr2–N1 3.165 → 2.945", "Zr1–O10 2.297 → 2.477", "Zr1–N1 2.173 → 2.004", "Hf1–O9 2.219 → 2.329", "O8–Zr1 2.133 → 2.228", "Hf1–N1 2.089 → 1.996"], "columns": "atom | place at x = 0, in Å from the defect's middle | move to x = 1, in Å | moments at x = 0 and 1, in μB | Bader charges likewise", "nearest_atoms": ["Sc1 | -0.87 0.53 0.39 | 0.05 -0.05 -0.01 | 0.02 0.00 | 2.16 2.14", "N1 | 0.87 -0.53 -0.39 | -0.08 -0.05 -0.08 | 0.72 0.00 | -1.29 -1.71", "O1 | -1.75 -1.18 -0.39 | -0.09 0.01 0.01 | 0.04 0.00 | -1.37 -1.37", "Hf1 | 1.79 -2.25 0.37 | -0.06 0.10 -0.03 | 0.04 0.00 | 2.72 2.68", "O2 | -2.28 1.53 1.64 | 0.00 -0.01 -0.01 | 0.00 0.00 | -1.38 -1.39", "Zr1 | 1.42 0.52 -2.21 | -0.04 -0.09 0.12 | 0.03 0.00 | 2.69 2.64", "O3 | -0.35 -0.47 2.28 | 0.01 -0.01 -0.01 | 0.00 0.00 | -1.35 -1.36", "O4 | 0.22 1.94 -0.93 | 0.00 0.01 0.02 | 0.01 0.00 | -1.39 -1.39", "O5 | 0.39 1.89 1.63 | 0.01 0.00 0.01 | 0.01 0.00 | -1.38 -1.38", "O6 | -2.48 1.55 -0.93 | 0.00 0.00 -0.02 | 0.00 0.00 | -1.38 -1.38", "O7 | 3.53 -1.19 -0.36 | 0.02 0.02 -0.02 | 0.02 0.00 | -1.38 -1.38", "Zr2 | -1.19 -2.15 -2.15 | 0.04 0.06 0.07 | 0.01 0.00 | 2.73 2.73", "O8 | 0.39 1.88 -3.49 | -0.01 -0.01 0.02 | 0.00 0.00 | -1.39 -1.40", "O9 | 3.05 -3.57 1.63 | 0.00 0.00 0.00 | 0.00 0.00 | -1.39 -1.39", "O10 | 3.05 1.53 -3.47 | 0.03 0.03 -0.02 | 0.00 0.00 | -1.39 -1.39"]}, "curves_in_HSE06": {"columns": "x | Q in u½Å | the cell's energy in eV above its own minimum, of N_O–Sc_Hf(-1) | of N_O–Sc_Hf(-2). Brackets mark a point that the curve leaves out, as one charge's electrons are changing their state there or before it, and a dash one that wasn't obtained.", "points": ["-1.61 | -4.69 | 2.606 | 5.989", "-1.19 | -3.46 | 1.403 | 4.285", "-0.78 | -2.27 | 0.602 | 2.899", "-0.38 | -1.10 | 0.140 | 1.779", "0.00 | 0.00 | 0.000 | 0.961", "0.25 | 0.73 | 0.061 | 0.551", "0.50 | 1.45 | 0.245 | 0.249", "0.75 | 2.18 | 0.552 | 0.064", "1.00 | 2.91 | 0.978 | 0.000", "1.37 | 3.99 | 1.822 | 0.149", "1.74 | 5.07 | (2.822) | 0.613", "2.11 | 6.14 | – | 1.414", "2.49 | 7.23 | – | 2.615"]}, "host_crystal": {"primitive_cell_Å": ["0.0000 5.0511 0.0000", "-0.0077 0.0000 5.0781", "5.2654 0.0000 -0.0080"], "supercell_matrix": [[-2, 1, -1], [1, -2, -1], [-1, -2, 1]], "nearest_image_Å": 12.5, "means_over_directions_in_r²SCAN": {"optical_permittivity": 4.88, "static_permittivity": 23.6, "mean_longitudinal_optical_phonon_meV": 83}, "masses_of_one_band_and_valley_in_HSE06": {"electron": {"density_of_states": 1.8, "harmonic_mean": 1.8}, "hole": {"density_of_states": 2.5, "harmonic_mean": 1.7}}}, "notes_on_the_results": {"notes_with_values_in_HSE06_unless_they_name_another_method": ["N_O–Sc_Hf(-1) is never the lowest charge (a negative U), by at least 0.13 eV: 0 and -2 are equal at 2.24 eV from the valence band's edge, though their lowest states and its own aren't all on one kind of site.", "This N_O–Sc_Hf(-2) lies 0.38 eV above the lowest that was found at that charge, which lies on site 4 of O's 4 kinds (2 Hf and 2 Zr at a mean 2.19 Å in the crystal). The level between the two charges' lowest states, which needs a change of site, is at 2.11 eV from the valence band's edge.", "In the search for starts this pair at -1 and -2 lay above its separated parts at every Fermi level, so there it isn't bound, and would last only while they can't move."]}, "run_times": ["HSE06 relaxation and search for lower electronic states in our DFT code, 4 runs (144 atoms): 29 to 36 s each on one H100.", "HSE06 in our DFT code: both charges' relaxations, the points of both curves, and the searches for lower electronic states (144 atoms): 222 s on one H100.", "HSE06 relaxation of the perfect supercell, and band edges in the primitive cell, in our DFT code (144 atoms): 24 s on one H200.", "HSE06 electron–phonon couplings with the band edges in our DFT code (144 atoms): 150 s on one H100.", "DD-r²SCAN in our DFT code: both charges' relaxations, the points of both curves, and the searches for lower electronic states (144 atoms): 270 s on one H100.", "DD-r²SCAN relaxation of the perfect supercell, and band edges in the primitive cell, in our DFT code (144 atoms): 24 s on one H200.", "HISS in our DFT code: both charges' relaxations, the points of both curves, and the searches for lower electronic states (144 atoms): 296 s on one H100.", "HISS relaxation of the perfect supercell, and band edges in the primitive cell, in our DFT code (144 atoms): 34 s on one H200.", "r²SCAN in our DFT code: both charges' relaxations, the points of both curves, and the searches for lower electronic states (144 atoms): 762 s on 32 vCPUs (Intel Xeon 6975P-C).", "r²SCAN relaxation of the perfect supercell, and band edges in the primitive cell, in our DFT code (144 atoms): 17 s on 32 vCPUs (AMD EPYC)."]}